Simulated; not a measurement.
{"material": "amorphous SiO₂/largely crystalline HfO₂ with an oxide layer of 50% In and 50% Sr", "family": "dipole layers between amorphous silica and largely crystalline hafnia", "design": {"dopant": "Sr", "codopant": "In", "share": 50}, "added_cations_1e14_per_cm2": {"In": 3.63, "Sr": 3.63}, "method": "Learned potentials made this structure. NEP89 quenched the two films, and PET-MAD relaxed them, and then, with every mass set to 25 u, melted the middle of the stack at 5000 K, held it at 3200 K for 4.5 ps, cooled it to 1400 K in 9 ps and then to 100 K, and relaxed it. r²SCAN at 500 eV (PAW, Γ point, dipole correction) then relaxed it for up to 12 steps, towards 0.12 eV/Å. Atoms tagged 0 stayed where the potentials put them, and those tagged 2 moved as one body. The undoped stacks' and crystalline oxides' values were calculated beforehand in the DFT code, with the same PAW files. A threshold shift is the vacuum step of a blank, which is the same stack with a layer of HfO₂, less this stack's.", "check_against_measurements": "This method missed its check: for six elements, differences between mean shifts were 0.32 V off, where 0.25 was allowed and predicting no change gives 0.44. That supports a large change's direction, and not its size. The other quantities are unchecked. No measured shift was compared for In. Measured with Sr alone, in other stacks: the most negative of five caps of unknown dose (Kirsch et al., Applied Physics Letters, 2008), whose shifts were 0.25 to 0.6 V in size (Sivasubramani et al., VLSI Symposium 2007).", "limits": "There is no silicon channel, gate metal or fixed charge, and the layer was put at the interface by hand. The potentials have no explicit long-range electrostatics. PET-MAD's energies favour large dipoles more than r²SCAN's do, so it probably exaggerates differences between layers. The slab's free faces can set its gap. The melt's height is fixed by an assumed volume for each oxide, which the added thickness mostly repeats.", "note": "This is one small glass. Its step scatters from glass to glass by 0.6 to 1.2 V, depending on the layer, so only the mean of many is a prediction. A state's shares are as the DFT code divides it among the atoms, and another division would give other shares.", "zero_of_the_shifts": "The blank only adds HfO₂ to HfO₂, which should shift nothing, yet its vacuum step lies 0.26 ± 0.05 V from that of the stack with no layer, for an unknown cause. So the zero of these shifts is unsure by about that much, and those from the blank were mostly more negative than the measured ones.", "threshold_shift_of_all_cells_V": {"mean": -0.814, "standard_error": 0.07, "cells": 127, "mean_from_the_stack_with_no_layer": -0.549}, "r2SCAN": {"vacuum_step_hafnia_less_silica_eV": -0.777, "slab_gap_eV": 2.451, "highest_filled_state_shares": {"O": 0.95, "Si": 0.0, "Hf": 0.05, "In": 0.0, "Sr": 0.0}, "lowest_empty_state_shares": {"O": 0.55, "Si": 0.03, "Hf": 0.03, "In": 0.35, "Sr": 0.05}, "threshold_shift_V": -0.841, "largest_force_left_eV_per_angstrom": 0.1, "dopants": {"In": {"effective_coordination_number": 4.11, "oxygen_bond_angstrom": 2.1, "share_of_its_oxygens_on_Si": 0.5, "share_of_its_oxygens_on_Hf": 0.43}, "Sr": {"effective_coordination_number": 4.78, "oxygen_bond_angstrom": 2.48, "share_of_its_oxygens_on_Si": 0.33, "share_of_its_oxygens_on_Hf": 0.6}}, "Si_O_Si_bridges": 44, "oxygens_on_one_Si": 8, "O_O_bonds": 0}, "structure_from_the_learned_potentials": {"cell_angstrom": [10.5, 10.5, 29.0], "elements": "O O O O Si O Si O O O O O Si O O Si Si Si O Si Si O O O Si O Si O O Si O O O Si O O O O O Si Si O O Si O O O O O Si Si O O O O O O Si Si O Si O O O Si Si O O Si O O Si O O Hf Hf O O O O O O O O O Hf Hf O Hf O Hf Hf Hf Hf O O Hf O Hf O O O O O O O O Hf Hf O Hf Hf Hf O O O Hf O O O O O O Hf O Hf O O O O O O Hf Hf O O O Hf O O O O Hf Hf O O O In O In O In Sr O Sr O In Sr Sr O O O", "tags": "101100001101111010111001000011101101111100010001011101000000111001010010112112121122211212111222212212111212222211222221211211111212212111122212111111111111111111", "positions_angstrom": [[4.0, 7.732, 10.641], [8.443, 6.073, 7.8], [6.327, 5.542, 12.293], [4.696, 10.238, 11.397], [9.724, 2.888, 8.282], [2.887, 0.908, 7.986], [4.263, 3.494, 6.954], [10.034, 6.24, 5.79], [0.932, 8.818, 10.069], [0.945, 0.929, 12.162], [4.219, 4.968, 6.287], [10.107, 6.724, 10.116], [3.642, 1.769, 9.171], [5.464, 5.654, 9.804], [1.31, 6.514, 11.982], [7.697, 0.242, 5.811], [2.156, 2.05, 12.04], [8.454, 5.959, 6.167], [7.057, 1.033, 11.209], [2.328, 5.195, 11.985], [7.14, 5.522, 13.721], [3.634, 6.554, 8.149], [2.22, 6.694, 5.984], [8.738, 2.534, 12.341], [1.938, 1.7, 6.9], [7.77, 4.581, 5.577], [6.352, 8.117, 6.071], [4.83, 7.526, 5.926], [7.998, 5.649, 10.287], [5.866, 0.281, 10.443], [6.822, 3.458, 10.651], [3.028, 2.708, 6.198], [8.924, 8.898, 9.013], [9.182, 5.724, 9.224], [8.655, 2.882, 7.094], [9.002, 2.144, 9.61], [4.634, 8.625, 13.273], [6.452, 6.534, 14.842], [2.852, 1.843, 10.578], [8.003, 2.341, 10.92], [7.491, 9.409, 8.454], [9.236, 10.458, 5.368], [0.541, 7.594, 7.885], [1.039, 9.898, 12.752], [6.641, 9.567, 5.339], [3.904, 3.24, 8.546], [10.012, 4.357, 8.916], [6.578, 9.541, 9.753], [6.643, 8.289, 7.654], [4.003, 6.337, 9.733], [6.61, 5.061, 10.768], [2.468, 9.305, 12.247], [7.672, 0.173, 7.445], [10.453, 8.733, 12.319], [0.144, 10.117, 7.652], [0.609, 8.67, 5.484], [5.844, 3.1, 6.783], [0.024, 8.908, 8.733], [0.727, 7.261, 6.285], [7.322, 1.73, 5.259], [0.447, 7.628, 11.162], [1.689, 3.635, 12.112], [2.994, 5.314, 10.492], [1.306, 0.767, 5.727], [0.179, 10.134, 6.022], [3.973, 8.844, 11.814], [0.671, 2.4, 7.7], [6.854, 4.014, 14.314], [3.73, 6.478, 6.551], [7.495, 7.1, 5.525], [5.129, 1.175, 9.341], [7.357, 3.101, 6.165], [5.166, 0.252, 18.092], [2.465, 3.372, 17.97], [7.39, 7.113, 23.313], [1.165, 3.568, 19.612], [7.508, 5.393, 19.806], [8.538, 1.863, 23.741], [5.044, 7.109, 17.94], [8.864, 3.614, 21.928], [3.418, 5.061, 16.193], [10.291, 7.16, 18.272], [3.288, 5.359, 23.738], [0.89, 3.61, 21.735], [0.851, 8.862, 23.693], [1.172, 0.106, 19.585], [8.933, 1.898, 18.389], [8.54, 8.861, 23.741], [6.392, 3.654, 19.595], [6.139, 3.615, 21.728], [3.742, 8.923, 18.196], [3.742, 1.858, 18.557], [1.26, 7.124, 19.583], [7.391, 3.613, 23.314], [3.294, 8.866, 23.737], [6.098, 8.864, 23.682], [4.73, 8.865, 22.208], [5.005, 3.548, 18.114], [9.982, 8.864, 22.219], [3.293, 1.864, 23.737], [10.251, 9.002, 20.061], [3.61, 3.613, 21.92], [7.795, 7.085, 17.918], [4.138, 9.341, 16.01], [4.971, 8.876, 19.95], [3.614, 7.114, 21.928], [9.551, 5.392, 16.419], [4.73, 1.865, 22.207], [7.393, 0.112, 23.314], [0.849, 1.865, 23.696], [9.981, 1.864, 22.22], [2.143, 3.612, 23.318], [6.429, 0.1, 19.662], [2.298, 8.897, 19.766], [8.863, 7.116, 21.923], [6.093, 5.364, 23.685], [2.143, 7.113, 23.318], [6.14, 7.112, 21.726], [0.892, 7.116, 21.734], [4.993, 5.385, 20.0], [3.613, 0.116, 21.921], [2.281, 5.326, 19.607], [7.521, 1.873, 19.864], [2.148, 0.113, 23.319], [2.605, 0.206, 18.039], [6.329, 7.069, 19.527], [10.387, 0.085, 17.886], [10.222, 1.789, 20.002], [5.014, 1.858, 20.125], [0.846, 5.368, 23.686], [10.347, 3.502, 18.068], [8.536, 5.366, 23.737], [4.727, 5.363, 22.21], [3.756, 5.347, 18.14], [6.097, 1.866, 23.681], [7.506, 8.788, 19.82], [10.284, 5.267, 20.055], [9.047, 5.317, 18.385], [8.672, 6.003, 13.699], [8.866, 0.113, 21.928], [0.892, 0.112, 21.738], [6.141, 0.112, 21.728], [8.996, 8.776, 18.435], [9.977, 5.366, 22.213], [1.111, 10.003, 14.38], [2.295, 1.835, 19.998], [7.833, 3.587, 18.071], [7.731, 2.179, 14.092], [8.84, 1.453, 15.715], [4.085, 0.003, 14.219], [7.871, 0.101, 18.122], [8.46, 6.886, 15.61], [4.498, 3.595, 14.472], [3.168, 1.748, 13.324], [1.06, 4.305, 16.028], [2.566, 7.22, 17.915], [10.204, 10.392, 15.777], [6.575, 10.069, 16.169], [4.071, 7.061, 15.03], [3.274, 5.34, 13.264], [5.836, 1.204, 14.563], [8.861, 8.845, 16.183]]}, "structure_after_r2SCAN": {"cell_angstrom": [10.5, 10.5, 29.0], "elements": "O O O O Si O Si O O O O O Si O O Si Si Si O Si Si O O O Si O Si O O Si O O O Si O O O O O Si Si O O Si O O O O O Si Si O O O O O O Si Si O Si O O O Si Si O O Si O O Si O O Hf Hf O O O O O O O O O Hf Hf O Hf O Hf Hf Hf Hf O O Hf O Hf O O O O O O O O Hf Hf O Hf Hf Hf O O O Hf O O O O O O Hf O Hf O O O O O O Hf Hf O O O Hf O O O O Hf Hf O O O In O In O In Sr O Sr O In Sr Sr O O O", "tags": "101100001101111010111001000011101101111100010001011101000000111001010010112112121122211212111222212212111212222211222221211211111212212111122212111111111111111111", "positions_angstrom": [[4.096, 7.639, 10.587], [8.443, 6.073, 7.8], [6.155, 5.363, 12.147], [4.634, 10.246, 11.254], [9.724, 2.888, 8.282], [2.887, 0.908, 7.986], [4.263, 3.494, 6.954], [10.034, 6.24, 5.79], [0.924, 8.778, 10.069], [0.957, 0.839, 11.949], [4.219, 4.968, 6.287], [10.042, 6.72, 10.107], [3.685, 1.759, 9.135], [5.414, 5.487, 9.658], [1.273, 6.435, 11.937], [7.697, 0.242, 5.811], [2.117, 2.018, 11.935], [8.454, 5.959, 6.167], [7.061, 1.001, 11.204], [2.269, 5.101, 11.862], [7.09, 5.463, 13.494], [3.634, 6.554, 8.149], [2.22, 6.694, 5.984], [8.75, 2.518, 12.289], [1.938, 1.7, 6.9], [7.77, 4.581, 5.577], [6.352, 8.117, 6.071], [4.83, 7.526, 5.926], [7.934, 5.62, 10.25], [5.874, 0.287, 10.398], [6.854, 3.366, 10.486], [3.028, 2.708, 6.198], [8.926, 8.907, 9.015], [9.147, 5.702, 9.225], [8.655, 2.882, 7.094], [9.047, 2.086, 9.58], [4.764, 8.632, 13.127], [6.498, 6.563, 14.568], [2.924, 1.846, 10.543], [8.032, 2.288, 10.873], [7.491, 9.409, 8.454], [9.236, 10.458, 5.368], [0.541, 7.594, 7.885], [1.117, 9.838, 12.585], [6.641, 9.567, 5.339], [3.904, 3.24, 8.546], [10.012, 4.357, 8.916], [6.584, 9.526, 9.752], [6.643, 8.289, 7.654], [4.002, 6.259, 9.69], [6.558, 4.944, 10.641], [2.518, 9.175, 12.116], [7.672, 0.173, 7.445], [10.474, 8.681, 12.309], [0.144, 10.117, 7.652], [0.609, 8.67, 5.484], [5.844, 3.1, 6.783], [0.024, 8.908, 8.733], [0.727, 7.261, 6.285], [7.322, 1.73, 5.259], [0.419, 7.57, 11.143], [1.564, 3.57, 11.97], [2.911, 5.279, 10.373], [1.306, 0.767, 5.727], [0.179, 10.134, 6.022], [4.053, 8.798, 11.701], [0.671, 2.4, 7.7], [6.87, 3.995, 14.202], [3.73, 6.478, 6.551], [7.495, 7.1, 5.525], [5.186, 1.189, 9.267], [7.357, 3.101, 6.165], [5.119, 0.073, 17.623], [2.421, 3.184, 17.498], [7.389, 6.966, 22.818], [1.135, 3.409, 19.134], [7.497, 5.261, 19.27], [8.537, 1.716, 23.246], [5.019, 6.978, 17.466], [8.863, 3.468, 21.433], [3.332, 4.943, 15.823], [10.274, 7.035, 17.761], [3.287, 5.213, 23.243], [0.889, 3.464, 21.24], [0.85, 8.716, 23.198], [1.159, -0.018, 19.141], [8.908, 1.766, 17.854], [8.538, 8.714, 23.246], [6.377, 3.509, 19.075], [6.138, 3.468, 21.233], [3.694, 8.786, 17.796], [3.717, 1.706, 18.096], [1.212, 6.983, 19.106], [7.389, 3.466, 22.819], [3.293, 8.72, 23.242], [6.096, 8.718, 23.187], [4.729, 8.718, 21.713], [4.976, 3.396, 17.595], [9.98, 8.717, 21.724], [3.292, 1.717, 23.242], [10.242, 8.831, 19.589], [3.608, 3.466, 21.425], [7.786, 6.997, 17.391], [4.002, 9.164, 15.688], [4.969, 8.725, 19.487], [3.613, 6.967, 21.433], [9.611, 5.247, 15.916], [4.728, 1.718, 21.712], [7.392, -0.035, 22.819], [0.848, 1.718, 23.201], [9.98, 1.717, 21.725], [2.142, 3.465, 22.823], [6.419, -0.031, 19.156], [2.27, 8.765, 19.325], [8.861, 6.97, 21.428], [6.092, 5.217, 23.19], [2.142, 6.966, 22.824], [6.139, 6.965, 21.231], [0.891, 6.969, 21.239], [4.993, 5.232, 19.509], [3.612, -0.031, 21.426], [2.246, 5.168, 19.164], [7.511, 1.737, 19.331], [2.147, -0.034, 22.824], [2.549, 0.081, 17.576], [6.332, 6.939, 19.032], [10.354, -0.066, 17.496], [10.219, 1.662, 19.504], [5.024, 1.724, 19.627], [0.844, 5.221, 23.191], [10.311, 3.382, 17.595], [8.534, 5.219, 23.242], [4.726, 5.216, 21.715], [3.712, 5.224, 17.739], [6.096, 1.719, 23.186], [7.498, 8.654, 19.344], [10.261, 5.141, 19.552], [9.044, 5.166, 17.87], [8.605, 5.936, 13.243], [8.865, -0.034, 21.433], [0.891, -0.035, 21.244], [6.14, -0.034, 21.233], [8.986, 8.658, 17.977], [9.976, 5.22, 21.718], [1.303, 10.037, 14.192], [2.302, 1.697, 19.556], [7.796, 3.457, 17.534], [7.691, 2.134, 14.021], [9.067, 1.537, 15.486], [3.98, -0.037, 14.07], [7.818, -0.059, 17.58], [8.632, 6.824, 15.151], [4.548, 3.464, 14.405], [3.07, 1.734, 13.257], [1.036, 4.001, 15.51], [2.541, 7.072, 17.496], [10.257, 10.339, 15.441], [6.487, 9.574, 15.703], [4.037, 6.918, 14.719], [3.266, 5.168, 13.088], [5.84, 1.075, 14.41], [8.927, 8.787, 15.678]]}, "run_times": ["melt and quench of 2 cells with the learned potential PET-MAD, 64 runs (162 atoms): 3,182 to 5,678 s each on 4 vCPUs (AMD EPYC, Intel Xeon).", "r²SCAN relaxation, 128 runs (162 atoms): 132 to 921 s each on 16 vCPUs (AMD EPYC, Intel Xeon).", "HSE06 single point, 4 runs (162 atoms): 503 to 770 s each on 16 vCPUs (AMD EPYC)."]}